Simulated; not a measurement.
{"formula": "MgAg2Au8", "space_group": "C2/m", "property": "orbital make-up of the electronic states", "method": {"name": "r²SCAN, with Löwdin's projections of the states", "program": "our DFT code", "known_error": "In our tests on 61 crystals, our DFT code and VASP agreed within 0.05 eV on a centre and 1 point on a share nine times in ten, but another choice of orbitals often changes a share by 10 to 60% of itself, and typically moves a centre by 0.1 eV, or by 0.3 for an early metal's d and 0.7 for a metal's p."}, "notes": ["Our DFT code projects the states on free atoms' orbitals, made orthogonal by Löwdin's method, and our own script averages over energy, so counts and shares are approximate.", "A shell's centre is the mean energy of the middle 80% of its filled states, over all its element's atoms, and its marks are the means around their 10% and 90% points. Its count includes its share of the bonds, so a formally empty shell has one too.", "Energies are from the Fermi level, and states are counted down to −12 eV. A shell may have gaps between its marks, so its centre is a mean and needn't be a level. Weight in a distant band can pull a mark far out, and the centre too.", "Densities of states are of both spins, and are converged to about 5%, except beside narrow peaks and in dips. Those at the Fermi level are averaged over about 0.1 eV, so beside a steep edge they take in its tail.", "These states are calculated without spin–orbit coupling, which would split Au 5d."], "caution": "Some of these results are doubtful; see the notes after them.", "structure": {"cell": {"a": 14.875, "b": 4.085, "c": 6.529, "beta": 105.33}, "sites": [["Mg", "2a", 0, 0, 0], ["Ag", "4i", 0.2749, 0, 0.3677], ["Au", "4i", 0.0904, 0, 0.4452], ["Au", "4i", 0.1812, 0, 0.911], ["Au", "4i", 0.3651, 0, 0.8219], ["Au", "4i", 0.4542, 0, 0.2705]], "relaxed_in": "r²SCAN", "starting_structure": "a calculated one from the Alexandria database"}, "values": {"filled_shells": {"Ag 4d": {"electrons_per_atom": 9.9, "centre_eV": -4.58, "lower_mark_eV": -6.3, "upper_mark_eV": -2.9}, "Au 5d": {"electrons_per_atom": 9.8, "centre_eV": -4.44, "lower_mark_eV": -6.3, "upper_mark_eV": -2.6}}, "states_at_the_fermi_level_per_eV_per_atom": 0.25, "mean_states_per_eV_per_atom_in_ranges_from_the_fermi_level": {"−1.5 to 0 eV": 0.27, "−0.3 to 0 eV": 0.26, "0 to 0.3 eV": 0.25, "0 to 1.5 eV": 0.25}, "shares_at_the_fermi_level_percent": {"Au 5d": 20, "Ag 4d": 3, "the rest": 77}, "states_at_the_fermi_level_per_eV_per_atom_of_its_element": {"Ag 4d": 0.046, "Au 5d": 0.068}}, "ground_state": {"method": "r²SCAN", "program": "our DFT code", "energy_above_hull_meV_per_atom": 2, "magnetic_order": "none"}, "notes_on_the_results": {"notes": ["Within 1.5 eV of the Fermi level the density of states, per eV and atom and averaged over about 0.1 eV, is highest (0.29) at −1.10 eV. Within 1.5 eV of the Fermi level it is lowest (0.24) at −1.35 eV.", "The rest of the states lies in shells that aren't named, such as most elements' outer s, or in no orbital, as between the atoms. At the Fermi level it is so large that the named shells are a poor description. Most metals' empty p shells aren't projected on, so their neighbours' counts and shares take in part of that weight."]}, "run_times": {"this_property": ["Our DFT code, r²SCAN single point with density of states (11 atoms, 486 k-points, 3,179-point k-mesh for the density of states): 1.9 min on 16 vCPUs (Intel Xeon)."]}}